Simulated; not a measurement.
{"material": "amorphous Si₀.₈Hf₀.₂O₁.₇₁N₀.₁₉ on 4H-SiC", "family": "amorphous insulators on GaN and silicon carbide", "design": {"channel": "4H-SiC", "host": "Si", "guest": "Hf", "share": 0.2, "nitrogen": 0.1}, "what": "band alignment of amorphous Si₀.₈Hf₀.₂O₁.₇₁N₀.₁₉ on 4H-SiC(0001)", "method": "The line-up is the mean of 10 stacks in r²SCAN, and the insulator's edges are the median of 6 vibrating cells in dielectric-dependent PBE0. All were quenched with the learned potential PET-MAD. The channel's edges are HSE06's, with spin–orbit coupling. The code is our DFT code, but for the channel's lattice and spin–orbit shift and the permittivity, which are VASP's. The interfaces are abrupt, with no interlayer. A stack has a gap if r²SCAN gives it over 0.3 eV at its one k-point. The others are averaged in, and the barriers are unsound if they are the majority. The optical permittivity is from r²SCAN in VASP.", "check_against_measurements": {"summary": "Barriers for holes were compared with 18 photoemission values from three groups, mostly of simple oxides on GaN. A change of insulator within one group's values was 0.63 eV off, against 1.03 eV for predicting no change, but among the metal oxides alone it was hardly better than predicting no change. Barriers for electrons failed the same check (1.6 eV off, no better than no change), and oxynitrides, the interface's own dipole and the other properties are unchecked.", "properties": {"barrier for holes": {"bar": "missed, with an error in a change of 0.63 eV, where 0.5 was allowed and predicting no change gives 1.03", "least_change_taken_as_resolved": "0.65 eV"}}, "failed": {"barrier for electrons": "an error in a change of 1.63 eV, against a bar of 0.50 and 1.60 for predicting no change"}}, "known_limit": "Against 12 measured cases on GaN and SiC, ten of this method's conduction edges were within about 0.8 eV, as often high as low. MgO's was about 3 eV too low, and that of an oxide of Al and Ti 1.5 eV too high. So a change in the barrier for electrons between insulators was no better than predicting none.", "caveats": ["By our own rule, a cell is partly crystallised if its cations' strongest Bragg peak is over half a perfect crystal's. Glassy ones have 0.15 to 0.4 of it, and some lie between.", "The hybrid's gaps of these glasses can miss those of real films by about 2 eV either way. Silica's is 9.9 eV against a measured 8.9 (Afanas'ev and Stesmans, 2000), and MgO's barriers on GaN are 2.3 eV for holes and 0.1 for electrons, against a measured 1.2 and 2.8 (Supardan and colleagues, 2019)."], "against_photoemission": "This very pair wasn't compared. In the check's SiO₂ on 4H-SiC, the insulator's conduction edge over the channel's valence edge is 0.13 eV above one group's measured value, and the barrier for holes is 0.88 eV above one group's measured value. Nitrogen moves the valence edge, and this design may miss by another amount.", "percent_of_stacks_with_a_gap": 100.0, "channel_gap_ev": 3.137, "values": {"electron_barrier_ev": 2.058, "hole_barrier_ev": 2.362, "insulator_gap_ev": 7.558, "density_g_cm3": 3.435, "optical_permittivity": 2.557}, "standard_errors_of_sampling": {"electron_barrier_ev": 0.256, "hole_barrier_ev": 0.245, "insulator_gap_ev": 0.377, "density_g_cm3": 0.084, "optical_permittivity": 0.044}, "partly_crystallised_but_counted_with_the_rest": {"stacks": "0 of 10", "cells_of_the_glass": "0 of 6"}, "definitions": "The barrier for holes is the channel's valence edge less the insulator's, and that for electrons is the insulator's conduction edge less the channel's. By our own rule, the glass's valence edge passes over one filled level for every 20 anions, which in oxides usually puts it 0.2 to 0.7 eV under the highest, and with nitrogen can put it further. Its conduction edge passes over up to as many empty levels that are spread over fewer than ten atoms.", "run_times": ["r²SCAN and HSE06 on the channel's crystal in our DFT code (8 atoms): 8 s on 16 vCPUs (Intel Xeon).", "melt, quench and vibrations of the glass with PET-MAD, 6 runs (116 atoms): 3,209 to 3,481 s each on 4 vCPUs (AMD EPYC).", "r²SCAN relaxation of the glass in our DFT code, 6 runs (116 atoms): 228 to 942 s each on 16 vCPUs (AMD EPYC, Intel Xeon).", "levels of the glass in our DFT code, once with HSE06 and twice with dielectric-dependent PBE0, 6 runs (116 atoms): 462 to 1,252 s each on 16 vCPUs (AMD EPYC, Intel Xeon).", "melt and quench of the insulator on the channel with PET-MAD, 10 runs (281 atoms): 629 to 1,725 s each on 16 vCPUs (AMD EPYC, Intel Xeon).", "r²SCAN relaxation of the stack in our DFT code, 10 runs (377 atoms): 152 to 531 s each on 16 vCPUs (AMD EPYC, Intel Xeon)."]}